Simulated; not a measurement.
{"formula": "La4GaC", "space_group": "Cmc2_1", "property": "magnetic moments under pressure", "method": {"name": "r²SCAN, from cells of slightly less and more volume with the shape and atoms relaxed, at 0 K", "program": "dft", "known_error": "In our tests of r²SCAN on three strongly magnetic metals, the net moment's fall with pressure was within 12% of the measured one in two of them, but three times too small in YFe₂, and in 29 crystals whose d ln m/d ln V was 1 or more, another meta-GGA found no magnetic order in half, and typically differed by a factor of two in the rest."}, "caution": "The crystal's structure or ground state is in some doubt; see the notes after the results.", "values": {"log_moment_slope_with_log_volume": 4.98, "hydrostatic_bulk_modulus_GPa": 37.8}, "structure": {"cell": {"a": 5.242, "b": 18.793, "c": 6.954}, "sites": [["La", "4a", 0, 0.0366, 0], ["La", "4a", 0, 0.1783, 0.3695], ["La", "4a", 0, 0.1937, 0.8633], ["La", "4a", 0, 0.4237, 0.1087], ["Ga", "4a", 0, 0.3656, 0.6081], ["C", "4a", 0, 0.0903, 0.6387]], "relaxed_in": "r²SCAN", "starting_structure": "a calculated one from the Alexandria database"}, "ground_state": {"method": "r²SCAN", "program": "dft", "energy_above_hull_meV_per_atom": 70, "magnetic_order": "ferromagnetic", "kind_of_order_is_decided_in_this_method": false}, "notes_on_the_results": {"notes": ["With 2% less and more volume (steps of 0.02 in ln V), and the shape and atoms relaxed, in the same magnetic order, the pressure changes by +0.78 and −0.73 GPa, which is a bulk modulus of 37.8 GPa. Each 1% of volume changes a by 0.15%, b by 0.42% and c by 0.43%.", "The integral of the spin density's size, which is 0.05 μB per atom, changes by −11.36% when squeezed and by +8.58% when stretched, so d ln m/d ln V is 4.98. The net moment changes by −0.022 and +0.016 μB per formula unit.", "The remaining notes are on the crystal's structure and ground state.", "The magnetic order is undecided, since no order with opposed spins was tried. DFT often gives a metal weak moments that the real one lacks, so this one's may not be real."]}, "run_times": {"this_property": ["r²SCAN relaxation in a fixed cell, 8 runs (12 atoms, 288 k-points, spin-polarised): from 2.4 min (4 steps) to 9.4 min (6 steps) on 16 vCPUs, summing to 44 min."]}}